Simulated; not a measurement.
{"formula": "Sr2Pt3AgSi4", "space_group": "P-4m2", "property": "plasma frequency and Fermi velocity", "method": {"name": "r²SCAN", "program": "The DFT code and BoltzTraP2 26.3.1", "known_error": "In our tests on 28 metals, its plasma frequencies missed the measured ones by 13% in the median and were mostly too high, most of all in the magnets Fe and FeSn, at 1.7 and 2.6 times the measured."}, "notes": ["BoltzTraP2 interpolated the bands from 680 irreducible k-points. The sums over the Fermi surface are at 300 K, without spin–orbit coupling. The plasma frequency is Drude's, unscreened. All electrons are taken to have one mean free path λ, which isn't calculated. Correlations that make electrons heavier are left out."], "structure": {"cell": {"a": 4.329, "c": 9.977}, "sites": [["Sr", "2g", 0, 0.5, 0.2549], ["Pt", "1a", 0, 0, 0], ["Pt", "2g", 0, 0.5, 0.6184], ["Ag", "1b", 0.5, 0.5, 0], ["Si", "1c", 0.5, 0.5, 0.5], ["Si", "1d", 0, 0, 0.5], ["Si", "2g", 0, 0.5, 0.8652]], "relaxed_in": "r²SCAN", "starting_structure": "a calculated one from the Alexandria database"}, "values": {"plasma_frequency_eV": 4.55, "rms_fermi_velocity_1e5_m_per_s": 6.07, "resistivity_times_mean_free_path_1e-16_ohm_m2": 15.0, "lowest_plasma_frequency_eV": 2.43, "highest_plasma_frequency_eV": 5.3, "resistivity_times_mean_free_path_along_best_axis_1e-16_ohm_m2": 11.2, "resistivity_times_mean_free_path_along_worst_axis_1e-16_ohm_m2": 48.5}, "ground_state": {"method": "r²SCAN", "program": "dft", "energy_above_hull_meV_per_atom": 35, "magnetic_order": "none"}, "notes_on_the_results": {"notes": ["The plasma frequency is 5.30 eV in the ab plane and 2.43 along c, with a root mean square of 4.55. On their own k-mesh, these sums have 0.40 states per eV and atom at the Fermi level.", "The resistivity times λ is 11.2 × 10⁻¹⁶ Ω m² in the ab plane and 48.5 along c, with a harmonic mean of 15.0."]}, "run_times": {"this_property": ["r²SCAN single point with band energies (10 atoms, 256 k-points, bands at 50 k-points): 23 s on 4 vCPUs (AMD EPYC).", "r²SCAN single point with band energies, 6 runs (10 atoms, 256 k-points): from 13 s (bands at 126 k-points) to 32 s (bands at 680 k-points) on 16 vCPUs (AMD EPYC), summing to 1.9 min.", "BoltzTraP2, band interpolation and Boltzmann transport, 4 runs (10 atoms, 7 bands): from 7 s (50 irreducible k-points) to 11 s (680 irreducible k-points) on 4 vCPUs (AMD EPYC), summing to 35 s.", "Together these used 35 vCPU-minutes."]}}